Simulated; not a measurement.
{"formula": "CaZnHf2N4", "space_group": "Cmcm", "property": "effective masses", "method": {"name": "r²SCAN without spin–orbit coupling or phonons, as the bare bands' conductivity masses, averaged over each edge's carriers at 300 K", "program": "The DFT code and BoltzTraP2 26.3.1", "known_error": "In our tests against HSE06 with spin–orbit coupling, r²SCAN's mean masses were 8% off for the electrons of 12 semiconductors and 13% off for the holes of nine, which were mostly too light."}, "notes": ["A carrier's mass is the harmonic mean over directions.", "The distance to the next band is the least at one k-point, among the states within 0.1 eV of the edge.", "Coordinates of k are in the reciprocal axes of the conventional cell."], "structure": {"cell": {"a": 3.261, "b": 10.864, "c": 11.288}, "sites": [["Ca", "4c", 0, 0.1016, 0.25], ["Zn", "4c", 0, 0.8375, 0.25], ["Hf", "8f", 0, 0.3669, 0.0507], ["N", "4a", 0, 0, 0], ["N", "4c", 0, 0.4402, 0.25], ["N", "8f", 0, 0.2608, 0.6049]], "relaxed_in": "r²SCAN", "starting_structure": "a calculated one from the Alexandria database"}, "values": {"electron_mass_mₑ": 0.59, "electron_masses_by_direction_mₑ": {"along a": 0.29, "along b": 0.95, "along c": 2.0}, "electron_density_of_states_mass_mₑ": 0.83, "effective_density_of_conduction_states_at_300_K_per_cm3": 1.9e+19, "conduction_bottom_at": "zone-boundary point k = (0, 1, 0)", "distance_to_the_next_conduction_band_eV": 0.07, "hole_mass_mₑ": 0.91, "hole_masses_by_direction_mₑ": {"along a": 0.69, "along c": 0.75, "along b": 1.9}, "hole_density_of_states_mass_mₑ": 1.1, "effective_density_of_valence_states_at_300_K_per_cm3": 2.9e+19, "valence_top_at": "Γ", "distance_to_the_next_valence_band_eV": 0.01}, "ground_state": {"method": "r²SCAN", "program": "dft", "energy_above_hull_meV_per_atom": 57, "magnetic_order": "none"}, "notes_on_the_results": {"notes": ["The remaining notes are on the crystal's structure and ground state.", "At its size, the gap in r²SCAN is typically 20 to 40% too narrow, by our tests, and can be under half the real one."]}, "run_times": {"this_property": ["r²SCAN single point with band energies, 6 runs (16 atoms, 180 k-points): from 12 s (bands at 68 k-points) to 29 s (bands at 245 k-points) on 16 vCPUs (AMD EPYC), summing to 2.0 min.", "BoltzTraP2, band interpolation and Boltzmann transport (16 atoms, 6 bands, 734 irreducible k-points): 40 s on 4 vCPUs (AMD EPYC).", "Together these used 34 vCPU-minutes."]}}